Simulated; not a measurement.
{"formula": "Na2CuV2O4F6·2H2O", "space_group": "P2_1/c", "property": "electronic permittivity and Born charges", "method": {"name": "HSE06 perturbation theory, with the ions held, on the structure from r²SCAN, in its magnetic order", "program": "dft", "known_error": "In our tests of HSE06 on 15 magnetic insulators, beside four in which it gave no value or didn't finish, the electronic permittivity was typically 6% from the measured one, and no crystal's mean error was much over 10%, except in two compounds of Eu, whose values were 20 and 51% too high, but no tested crystal was molecular or hydrogen-bonded."}, "notes": ["The indices and the reflectance, at normal incidence, hold well below the gap and above the vibrations, and the polarisability is by Clausius and Mossotti's relation. A single permittivity is a mean over directions, and the single index and the reflectance follow from the mean electronic permittivity. The principal indices are listed lowest first, and the birefringence is their spread.", "Tensors have x along a and y in the plane of a and b, and a Born tensor is that of the atom at its site's listed position, with a row for each direction of the field. An element's sites are numbered in the structure's order.", "The structure's stability wasn't tested in HSE06.", "The remaining notes are on the crystal's structure and ground state.", "r²SCAN can choose the wrong magnetic order, or give one to a crystal that really has none."], "caution": "Some of these results are doubtful; see the notes after them.", "structure": {"cell": {"a": 8.105, "b": 5.248, "c": 10.224, "beta": 88.71}, "sites": [["Na", "4e", 0.4498, 0.0427, 0.836], ["Cu", "2a", 0, 0, 0], ["V", "4e", 0.2881, 0.5478, 0.995], ["O", "4e", 0.0413, 0.5845, 0.6909], ["O", "4e", 0.1379, 0.1355, 0.5362], ["O", "4e", 0.2021, 0.6729, 0.4516], ["H", "4e", -0.0143, 0.567, 0.2575], ["H", "4e", 0.1594, 0.6116, 0.7026], ["F", "4e", 0.3285, 0.0739, 0.3259], ["F", "4e", 0.3351, 0.6617, 0.1654], ["F", "4e", 0.4676, 0.2181, 0.5385]], "relaxed_in": "r²SCAN", "starting_structure": "a calculated one from the Materials Project"}, "values": {"electronic_permittivity": 2.7, "refractive_index": 1.64, "principal_refractive_indices": [1.555, 1.635, 1.733], "birefringence": 0.178, "reflectance_below_the_gap": 0.059, "electronic_polarisability_Å3_per_formula_unit": 18.8, "electronic_permittivity_tensor": [[2.67, 0, -0.02], [0, 3.0, 0], [-0.02, 0, 2.42]], "born_charges_e": [{"site": "Na", "mean": 1.18, "tensor": [[1.16, 0.05, 0], [0.12, 1.2, 0], [-0.05, 0.13, 1.18]]}, {"site": "Cu", "mean": 2.28, "tensor": [[2.18, -0.04, 0.13], [-0.67, 2.74, 0.43], [0.22, -0.24, 1.91]]}, {"site": "V", "mean": 3.93, "tensor": [[3.74, -0.38, 0.07], [0.02, 4.48, -0.07], [-0.04, -0.03, 3.57]]}, {"site": "O1", "mean": -1.01, "tensor": [[-0.77, -0.05, 0.01], [-0.23, -1.08, -0.02], [-0.05, -0.1, -1.19]]}, {"site": "O2", "mean": -1.25, "tensor": [[-1.3, 0.81, 0.22], [1.22, -1.76, -0.2], [0.33, -0.27, -0.7]]}, {"site": "O3", "mean": -1.62, "tensor": [[-1.29, -0.86, -0.14], [-1.09, -2.69, -0.3], [-0.14, -0.36, -0.87]]}, {"site": "H1", "mean": 0.55, "tensor": [[0.38, 0.07, -0.08], [0.18, 0.73, -0.08], [-0.09, -0.21, 0.55]]}, {"site": "H2", "mean": 0.54, "tensor": [[0.64, 0.13, -0.01], [0.24, 0.47, -0.08], [0.04, -0.11, 0.5]]}, {"site": "F1", "mean": -1.09, "tensor": [[-0.82, -0.25, 0.3], [-0.16, -0.79, 0.44], [0.14, 0.32, -1.66]]}, {"site": "F2", "mean": -1.08, "tensor": [[-0.92, 0.02, -0.34], [0.08, -0.73, -0.41], [-0.22, -0.37, -1.59]]}, {"site": "F3", "mean": -1.28, "tensor": [[-1.91, -0.26, -0.08], [-0.25, -1.2, -0.12], [-0.03, -0.14, -0.74]]}]}, "ground_state": {"method": "r²SCAN", "program": "dft", "energy_above_hull_meV_per_atom": 0, "magnetic_order": "ferromagnetic", "kind_of_order_is_decided_in_this_method": false}, "notes_on_the_results": {"notes": ["Where the gap without exact exchange is narrow or closed, as it is here, HSE06's electronic permittivity can be far off.", "The remaining notes are on the crystal's structure and ground state.", "The magnetic order is undecided, since the lowest states are too close to rank with confidence.", "Without a U, the gap in r²SCAN of a compound with moments on an open d shell can be several times too narrow."]}, "run_times": {"this_property": ["HSE06 single point (42 atoms, 24 k-points, spin-polarised): 2.0 min on 16 vCPUs (Intel Xeon).", "HSE06 DFPT permittivity and Born charges with their ground state (42 atoms, 24 k-points, further k-points of its own for the field's response, spin-polarised): 23 min on 32 vCPUs (Intel Xeon).", "Together these used 13 vCPU-hours."]}}